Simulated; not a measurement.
{"formula": "MnTa2S5", "space_group": "Cmcm", "property": "band gap", "method": {"name": "HSE06, without phonons or spin–orbit coupling", "program": "dft", "known_error": "In our tests HSE06 left no gap in two magnets that are measured to have one of about 1 eV or more."}, "notes": ["The calculation keeps the crystal's symmetry, so it could miss a gap that needs orbitals or charges to order, or atoms to pair.", "The remaining notes are on the crystal's structure and ground state.", "r²SCAN+rVV10 can give a metal moments that are too large, or that the real one lacks, and can choose the wrong order."], "caution": "The crystal's structure or ground state is in some doubt; see the notes after the results.", "structure": {"cell": {"a": 3.416, "b": 12.658, "c": 15.209}, "sites": [["Mn", "4c", 0, 0.1616, 0.25], ["Ta", "8f", 0, 0.2883, 0.6016], ["S", "4c", 0, 0.7854, 0.25], ["S", "8f", 0, 0.0738, 0.12], ["S", "8f", 0, 0.3437, 0.0578]], "relaxed_in": "r²SCAN+rVV10", "starting_structure": "a guess, made by putting other elements into another crystal's structure, and relaxing or resizing it with learned potentials"}, "values": {"band_gap_eV": 0.0}, "ground_state": {"method": "r²SCAN+rVV10", "program": "dft", "energy_above_hull_meV_per_atom": 132, "band_gap_eV": 0.0, "band_gap_with_spin_orbit_eV": 0.0, "magnetic_order": "antiferromagnetic"}, "notes_on_the_results": {"notes": ["The valence and conduction bands overlap, by at least 0.18 eV.", "The remaining notes are on the crystal's structure and ground state.", "Against the structure on which the magnetic orders were first compared, the lowest one's relaxation shifts atoms by up to 0.11 Å.", "The ground state's bands, in r²SCAN+rVV10, touch or overlap only slightly, and that functional can close a real gap."]}, "run_times": {"this_property": ["HSE06 single point with band energies, 2 runs (32 atoms, 20 k-points, bands at 15 k-points, spin-polarised): 91 s to 3.2 min each on 32 vCPUs (AMD EPYC).", "PBEsol+U single point (32 atoms, 6 k-points, spin-polarised): 14 s on 4 vCPUs (AMD EPYC).", "PBEsol+U search for the lowest filling of the orbitals (32 atoms, 6 k-points, spin-polarised, light settings): 9.4 min on 4 vCPUs (AMD EPYC).", "PBEsol+U single point (32 atoms, 6 k-points, spin-polarised): 80 s on 4 vCPUs (AMD EPYC).", "Together these used 3.2 vCPU-hours."]}}